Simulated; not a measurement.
{"formula": "BaIr2GaGe", "space_group": "I4mm", "property": "relaxed structure and formation energy", "method": {"name": "r²SCAN", "program": "our DFT code", "known_error": "On alloys and other crystals with few anions or none in our tests, it missed measured formation enthalpies by 0.05 eV per atom and volumes by 1.5% on average. Its competing phases and elements may have used any of our builds. Put on one zero, their energies agreed within 0.13 meV per atom in nine of ten, but about one magnetic run in fifty ended in another state."}, "notes": ["A learned potential took the relaxation's first steps, and DFT finished it. No distortion of lower symmetry was looked for, except any that an order of spins or orbitals brings, so the crystal may be unstable against one.", "The values with spin–orbit coupling rest on a further run, with no atom moved. All the others leave it out. In our tests on six compounds, our DFT code and VASP differed by 0.01 eV per atom on average in the coupling's effect on the formation energy.", "The hull is built from a list of measured and predicted phases of these elements, in the same method. Most of those were relaxed by a learned potential and then loosely by DFT, which in a few left the potential's cell as it was.", "In our tests the cohesive energies of 22 transition metals missed by 0.4 eV per atom on average, and a compound carries its elements' errors in proportion.", "The states at the Fermi level are averaged over about 0.1 eV.", "The formation energy is relative to bcc Ba, fcc Ir, α-Ga and diamond Ge.", "Our list of phases has no other structure of this formula, so none was compared."], "values": {"formation_energy_eV_per_atom": -0.649, "energy_above_hull_meV_per_atom": 25, "cohesive_energy_eV_per_atom": 5.25, "band_gap_eV": 0.0, "states_at_fermi_level_per_eV_per_atom": 0.35, "unenhanced_sommerfeld_coefficient_mJ_per_K2_per_mol_of_atoms": 0.82, "density_g_per_cm3": 10.59, "volume_Å3_per_atom": 20.84, "magnetic_order": "none", "formation_energy_with_spin_orbit_eV_per_atom": -0.627, "band_gap_with_spin_orbit_eV": 0.0, "states_at_fermi_level_with_spin_orbit_per_eV_per_atom": 0.36, "dimensions_of_bonding": 3, "is_polar": true, "nearest_neighbours_Å": {"Ir–Ge": 2.44, "Ir–Ga": 2.47, "Ba–Ge": 3.44}, "neighbours": {"Ba": "4 Ge at 3.44 Å, 4 Ga at 3.44 Å and 8 Ir (4 at 3.52 and 4 at 3.58 Å) [1 more Ge at 4.03 Å]", "Ir": "2 Ge at 2.44 Å, 2 Ga at 2.47 Å, 4 Ir at 3.03 Å and 4 Ba (2 at 3.52 and 2 at 3.58 Å)", "Ga": "4 Ir at 2.47 Å, 1 Ge at 3.25 Å and 4 Ba at 3.44 Å", "Ge": "4 Ir at 2.44 Å, 1 Ga at 3.25 Å and 4 Ba at 3.44 Å [1 more Ba at 4.03 Å]"}, "lowest_mixture_of_other_formulas": [{"formula": "BaIr2Ga2", "space_group": "Fddd", "share_of_atoms": 0.5, "formation_energy_eV_per_atom": -0.648, "structure_is_from": "OQMD"}, {"formula": "BaIr2Ge2", "space_group": "P2_1/c", "share_of_atoms": 0.5, "formation_energy_eV_per_atom": -0.701, "structure_is_by_analogy": true}], "energy_above_that_mixture_meV_per_atom": 25}, "structure": {"cell": {"a": 4.292, "c": 11.311}, "sites": [["Ba", "2a", 0, 0, 0], ["Ir", "4b", 0, 0.5, 0.2472], ["Ga", "2a", 0, 0, 0.3559], ["Ge", "2a", 0, 0, 0.6436]], "relaxed_in": "r²SCAN", "before_relaxation": {"source": "a calculated one from the Open Quantum Materials Database", "space_group": "I4mm", "cell": {"a": 4.285, "c": 11.493}, "sites": [["Ba", "2a", 0, 0, 0], ["Ir", "4b", 0, 0.5, 0.2468], ["Ga", "2a", 0, 0, 0.3577], ["Ge", "2a", 0, 0, 0.6409]]}}, "notes_on_the_results": {"notes": ["No lower state came from starting with parallel spins."]}, "run_times": {"relaxation_and_ground_state": ["The learned potential PET-MAD, first guess at the structure, which DFT may not use (5 atoms): 14 s on 4 vCPUs (AMD EPYC).", "Our DFT code, r²SCAN single point, 5 runs (5 atoms): from 9 s (288 k-points, light settings) to 18 s (864 k-points) on 4 vCPUs, summing to 61 s.", "Our DFT code, r²SCAN relaxation (5 atoms, 400 k-points, 6 steps): 16 s on 4 vCPUs (Intel Xeon).", "Our DFT code, r²SCAN single point with band energies (5 atoms, 512 k-points, bands at 184 k-points): 31 s on 4 vCPUs (AMD EPYC).", "Our DFT code, r²SCAN single point with density of states (5 atoms, 243 k-points, 1,944-point k-mesh for the density of states): 21 s on 4 vCPUs (AMD EPYC).", "Our DFT code, r²SCAN+SOC single point with density of states (5 atoms, 243 k-points, 1,944-point k-mesh for the density of states): 21 s on 16 vCPUs (AMD EPYC).", "Together these used 15 vCPU-minutes."]}}